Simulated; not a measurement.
{"formula": "Y2WO6", "space_group": "P2/c", "property": "a calculation that gave no result", "of": {"calculation": "a search for hops in a learned potential", "settings": {"ion": "O", "by": "interstitial"}}, "method": {"name": "a search for hops in a learned potential, for the crystal as relaxed in r²SCAN", "program": "UPET 0.3.1, and the DFT code"}, "notes": ["The remaining notes are on the crystal's structure and ground state.", "In a wide-gap oxide of Ti, V, Nb, Ta, Mo or W, the gap in r²SCAN is typically 0 to 15% below the measured edge of absorption, by our tests."], "structure": {"cell": {"a": 7.621, "b": 5.339, "c": 11.363, "beta": 104.45}, "sites": [["Y", "2e", 0, 0.182, 0.25], ["Y", "2f", 0.5, 0.2374, 0.25], ["Y", "4g", 0.2985, 0.3113, 0.9222], ["W", "4g", 0.221, 0.2469, 0.613], ["O", "4g", 0.0094, 0.1418, 0.8883], ["O", "4g", 0.1346, 0.3482, 0.4525], ["O", "4g", 0.2103, 0.4872, 0.2281], ["O", "4g", 0.2849, 0.037, 0.7712], ["O", "4g", 0.3516, 0.0208, 0.0702], ["O", "4g", 0.437, 0.4627, 0.6036]], "relaxed_in": "r²SCAN", "starting_structure": "a calculated one from the Materials Project"}, "ground_state": {"method": "r²SCAN", "program": "dft", "energy_above_hull_meV_per_atom": 0, "magnetic_order": "none"}, "notes_on_the_results": {"notes": ["No barrier is given for interstitial O, since the search in the learned potential failed to reach the saddle of a hop that may decide the barrier, and a second search, in PET-OMat, gave no sound path either. So DFT had no sound path to calculate. The search ran in the learned potential PET-MAD, in a supercell of 72 atoms that repeats every 9.3 Å, with the crystal's lattice held. The interstitial and its saddles were then relaxed again in a cell of 288 atoms (15.6 Å), whose energies are given. The potential has no notion of charge. The interstitial can rest in several forms. Form A is a pair of O atoms 1.47 Å apart that share one O4 site. Form B, which is 0.15 eV higher, is at (0.09, 0.47, 0.49), with 1 W at 2.04 Å and 1 O at 1.46 Å. Form C, which is 0.22 eV higher, is at (0.47, 0.00, 0.01), with 1 O at 1.45 Å. Form D, which is 0.36 eV higher, is at (0.22, 0.12, 0.07), with 1 W at 2.07 Å and 1 O at 1.47 Å. Form E, which is 0.45 eV higher, is at (0.15, 0.37, 0.13), with 1 W at 2.16 Å and 1 O at 1.46 Å. Form F, which is 0.48 eV higher, is at (0.06, 0.37, 0.09), with 1 O at 1.43 Å. Form H, which is 0.54 eV higher, is at (0.02, 0.01, 0.58), with 1 W at 2.06 Å and 1 O at 1.46 Å. Form G is 0.46 eV higher. Energies are counted from the interstitial's lowest form. The interstitial's lowest hops are one from form C to form D, in which 2 atoms move together, by 1.27 and 1.13 Å, with its saddle at 0.54 eV; one from form A to form D, in which 3 atoms move, but not in step, by 2.53, 1.13 and 0.90 Å, at 0.98 eV; one from form E to form H, in which 2 atoms move, but not in step, by 2.45 and 2.25 Å, at 1.11 eV (1.55 in the smaller cell); one from form A to form F, in which 2 atoms move, but not in step, by 3.30 and 0.79 Å, at 1.18 eV; one from form A to form E, in which 3 atoms move, but not in step, by 2.48, 1.29 and 0.79 Å, at 1.18 eV. Of 80 candidate hops, 14 were followed to a saddle. The search dropped 6 of the 80 beforehand, for lying over about 5 eV halfway or for sliding to another resting place. As the potential relaxes them, without DFT, the hops that it followed to a saddle cross the crystal along [201] at 1.53 eV, which is at best an upper limit. That figure doesn't count as a value. As the potential relaxes it, a form of the interstitial has equivalent places 0.6 Å apart, which the search counts as one. No saddle was sought for the step between them, so if the path needs that step, the barrier may be higher. Halfway along, and roughly relaxed by the potential in the smaller cell, 5 hops whose saddles weren't reached lie at 0.27 eV, 0.49 eV, 0.53 eV, 0.53 eV and 0.60 eV. The search broke down there, so that is no result. Their bands had their highest images at 21.54 eV, 22.13 eV, 3.08 eV, 5.78 eV and 21.68 eV when given up, which is no result either. The search was then repeated with PET-OMat as the potential. As the potential relaxes them, without DFT, the hops that it followed to a saddle cross the crystal along [2 0 −1] at 0.85 eV, which fails a check and may be far off. That figure doesn't count as a value. As the potential relaxes it, a form of the interstitial has equivalent places 0.5 Å apart, which the search counts as one. No saddle was sought for the step between them, so if the path needs that step, the barrier may be higher. Halfway along, and roughly relaxed by the potential in the smaller cell, 2 hops whose saddles weren't reached lie at 0.43 eV and 0.51 eV. The search broke down there, so that is no result. Their bands had their highest images at 1.47 eV and 1.73 eV when given up, which is no result either. Every barrier, place, length and energy here, but the perfect crystal's, comes from structures that the learned potential relaxed and DFT didn't. Fixed settings of the search for hops, unless a run says otherwise: BFGS relaxes the defect's forms to 0.015 eV/Å or for 150 steps, whichever comes first. Each hop is first relaxed halfway along, in up to 5 of the roomiest ways past the atoms in between. Only hops that may bear on a barrier, and a few more, get a band, by one of those ways. Another way gets one only if its middle lies below that band's top, so a lower way can be missed. A band starts with 5 to 9 images between its ends, and has springs of 1 eV/Å² and the improved tangent. FIRE moves it to 0.3 eV/Å or for 25 steps, and then, with its top image climbing and looser limits for the others, to 0.04 eV/Å or for 80 steps. A band that passes a resting place is split there. A top image that hasn't settled is then moved on its own, by BFGS. A hop is given up if its ends relax to other places, if over 0.12 eV/Å is left on its top image, or if an atom jumps over 2.2 Å between images. In a larger cell BFGS relaxes each form and saddle to 0.01 eV/Å or for 110 steps, with a saddle kept from moving along its unstable mode, or along its band if none is found. It counts as lost there if its fastest atom's distance to one of its 4 nearest neighbours changes by over 0.3 Å. Any band still running 120 minutes into the search is stopped, and so is any relaxation at 180 minutes. Fixed settings of the denser bands in PET-MAD: up to 12 hops that still have no saddle, and may decide the easiest path or the barrier that was asked for, get such bands from two starts, and keep the lower. Those have 7 to 35 images between their ends, whatever number the run has set, and springs of 5 eV/Å². FIRE moves them whole for up to 250 steps, and only then do their top images climb, by BFGS. They are given up 220 minutes into the search, and in this potential the search's other two limits on time are 180 minutes longer than usual. Within one search, any second potential only recalculates the energies, with no atom moved, and its figures aren't given here."]}, "run_times": {"this_calculation": ["The learned potential PET-MAD, relaxations and nudged elastic bands for an interstitial's hops, then single points of the smaller cell in PET-OMat (73 atoms, at least 14 paths, minima and saddles relaxed again with 289 atoms): 5.1 h on 16 vCPUs (AMD EPYC).", "The learned potential PET-OMat, relaxations and nudged elastic bands for an interstitial's hops, then single points of the smaller cell in PET-MAD (73 atoms, at least 28 paths, minima and saddles relaxed again with 289 atoms): 4.3 h on 16 vCPUs (AMD EPYC).", "Together these used 150 vCPU-hours."]}}